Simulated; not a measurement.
{"formula": "ScAgIn2", "space_group": "P4/mmm", "property": "relaxed structure and formation energy", "method": {"name": "r²SCAN", "program": "dft", "known_error": "On alloys and other crystals with few anions or none in our tests, it missed measured formation enthalpies by 0.05 eV per atom and volumes by 1.5% on average. Its competing phases and elements may have used any of our builds. Put on one zero, their energies agreed within 0.13 meV per atom in nine of ten, but about one magnetic run in fifty ended in another state."}, "notes": ["A learned potential took the relaxation's first steps, and DFT finished it. No distortion of lower symmetry was looked for, except any that an order of spins or orbitals brings, so the crystal may be unstable against one.", "The hull is built from a list of measured and predicted phases of these elements, in the same method. Most of those were relaxed by a learned potential and then loosely by DFT, which in a few left the potential's cell as it was.", "In our tests the cohesive energies of 22 transition metals missed by 0.4 eV per atom on average, and a compound carries its elements' errors in proportion.", "The states at the Fermi level are averaged over about 0.1 eV.", "The formation energy is relative to hcp Sc (ferromagnetic in r²SCAN, unlike the real metal; the moments lower that metal by about 40 meV per Sc atom), fcc Ag and tetragonal In.", "Our list of phases has no other structure of this formula, so none was compared."], "values": {"formation_energy_eV_per_atom": -0.356, "energy_above_hull_meV_per_atom": 29, "cohesive_energy_eV_per_atom": 3.28, "band_gap_eV": 0.0, "states_at_fermi_level_per_eV_per_atom": 0.56, "unenhanced_sommerfeld_coefficient_mJ_per_K2_per_mol_of_atoms": 1.33, "density_g_per_cm3": 7.56, "volume_Å3_per_atom": 20.99, "magnetic_order": "none", "dimensions_of_bonding": 3, "is_polar": false, "nearest_neighbours_Å": {"Ag–In": 3.08, "Sc–In": 3.08}, "neighbours": {"Sc": "8 In at 3.08 Å and 4 Ag at 3.12 Å [cuboctahedron]", "Ag": "8 In at 3.08 Å and 4 Sc at 3.12 Å [cuboctahedron]", "In": "4 Sc at 3.08 Å, 4 Ag at 3.08 Å and 4 In at 3.12 Å [cuboctahedron]"}, "lowest_mixture_of_other_formulas": [{"formula": "Sc2AgIn5", "space_group": "Pbam", "share_of_atoms": 0.667, "formation_energy_eV_per_atom": -0.409, "structure_is_by_analogy": true}, {"formula": "ScAg2In", "space_group": "Fm-3m", "share_of_atoms": 0.333, "formation_energy_eV_per_atom": -0.337, "structure_is_from": "the Materials Project"}], "energy_above_that_mixture_meV_per_atom": 29}, "structure": {"cell": {"a": 4.415, "c": 4.309}, "sites": [["Sc", "1a", 0, 0, 0], ["Ag", "1c", 0.5, 0.5, 0], ["In", "2e", 0, 0.5, 0.5]], "relaxed_in": "r²SCAN", "before_relaxation": {"source": "a calculated one from the Alexandria database", "space_group": "P4/mmm", "cell": {"a": 4.552, "c": 4.146}, "sites": [["Sc", "1a", 0, 0, 0], ["Ag", "1c", 0.5, 0.5, 0], ["In", "2e", 0, 0.5, 0.5]]}}, "notes_on_the_results": {"notes": ["The relaxed crystal is itself among the listed phases, one from Alexandria.", "No lower state came from starting with parallel or opposed spins."]}, "run_times": {"relaxation_and_ground_state": ["The learned potential PET-MAD, first guess at the structure, which DFT may not use (4 atoms): 13 s on 4 vCPUs (AMD EPYC).", "r²SCAN single point, 12 runs: from 5 s (4 atoms, 360 k-points, light settings) to 20 s (8 atoms, 192 k-points, spin-polarised, light settings) on 4 vCPUs, summing to 2.2 min.", "r²SCAN relaxation (4 atoms, 432 k-points, 5 steps): 14 s on 4 vCPUs (Intel Xeon).", "r²SCAN relaxation (4 atoms, 2,420 k-points, 4 steps): 10 s on 16 vCPUs (AMD EPYC).", "r²SCAN single point with band energies (4 atoms, 588 k-points, bands at 249 k-points): 10 s on 4 vCPUs (AMD EPYC).", "Together these used 14 vCPU-minutes."]}}